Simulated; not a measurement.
{"formula": "Ca3Ni8Pt", "space_group": "R-3m", "property": "plasma frequency and Fermi velocity", "method": {"name": "r²SCAN", "program": "The DFT code and BoltzTraP2 26.3.1", "known_error": "In our tests on 28 metals, its plasma frequencies missed the measured ones by 13% in the median and were mostly too high, most of all in the magnets Fe and FeSn, at 1.7 and 2.6 times the measured."}, "notes": ["BoltzTraP2 interpolated the bands from 396 irreducible k-points. The sums over the Fermi surface are at 300 K, without spin–orbit coupling. The plasma frequency is Drude's, unscreened. All electrons are taken to have one mean free path λ, which isn't calculated. Correlations that make electrons heavier are left out.", "These are the figures of the magnetic order that is given, and can change much with that order.", "The remaining notes are on the crystal's structure and ground state.", "r²SCAN can give a metal moments that are too large, or that the real one lacks, and can choose the wrong order."], "caution": "The crystal's structure or ground state is in some doubt; see the notes after the results.", "structure": {"cell": {"a": 4.965, "c": 24.689}, "sites": [["Ca", "3a", 0, 0, 0], ["Ca", "6c", 0, 0, 0.1387], ["Ni", "6c", 0, 0, 0.3325], ["Ni", "18h", 0.1665, 0.8335, 0.2554], ["Pt", "3b", 0, 0, 0.5]], "relaxed_in": "r²SCAN", "starting_structure": "a calculated one from the Open Quantum Materials Database"}, "values": {"plasma_frequency_eV": 3.09, "rms_fermi_velocity_1e5_m_per_s": 2.91, "resistivity_times_mean_free_path_1e-16_ohm_m2": 16.9, "lowest_plasma_frequency_eV": 2.76, "highest_plasma_frequency_eV": 3.24, "resistivity_times_mean_free_path_along_best_axis_1e-16_ohm_m2": 15.1, "resistivity_times_mean_free_path_along_worst_axis_1e-16_ohm_m2": 22.1, "spin_polarisation_of_current_percent": 17}, "ground_state": {"method": "r²SCAN", "program": "dft", "energy_above_hull_meV_per_atom": 0, "magnetic_order": "ferromagnetic", "kind_of_order_is_decided_in_this_method": false}, "notes_on_the_results": {"notes": ["The plasma frequency is 3.24 eV in the ab plane and 2.76 along c, with a root mean square of 3.09.", "The resistivity times λ is 15.1 × 10⁻¹⁶ Ω m² in the ab plane and 22.1 along c, with a harmonic mean of 16.9.", "The mean plasma frequency is 2.37 eV for the majority spin and 1.98 eV for the minority spin, which add in squares. In these sums the two spins have 0.16 and 0.48 states per eV and atom, with root-mean-square velocities of 4.49 and 2.15 × 10⁵ m/s. With one relaxation time, the current's spin polarisation is 17%, in favour of the majority spin.", "The remaining notes are on the crystal's structure and ground state.", "The magnetic order is undecided, since the lowest states are too close to rank with confidence."]}, "run_times": {"this_property": ["r²SCAN single point with band energies, 5 runs (12 atoms, 512 k-points, spin-polarised): from 17 s (bands at 58 k-points) to 54 s (bands at 396 k-points) on 16 vCPUs (AMD EPYC), summing to 3.1 min.", "BoltzTraP2, band interpolation and Boltzmann transport, 3 runs (12 atoms): from 7 s (21 bands, 132 irreducible k-points) to 9 s (21 bands, 396 irreducible k-points) on 4 vCPUs (AMD EPYC), summing to 24 s.", "Together these used 51 vCPU-minutes."]}}